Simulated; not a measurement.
{"formula": "Sm", "space_group": "R-3m", "property": "plasma frequency and Fermi velocity", "method": {"name": "r²SCAN", "program": "Our DFT code and BoltzTraP2 26.3.1", "known_error": "In our tests on 28 metals, its plasma frequencies missed the measured ones by 13% in the median and were mostly too high, most of all in the magnets Fe and FeSn, at 1.7 and 2.6 times the measured."}, "notes": ["BoltzTraP2 interpolated the bands from 256 irreducible k-points. The sums over the Fermi surface are at 300 K, without spin–orbit coupling. The plasma frequency is Drude's, unscreened. All electrons are taken to have one mean free path λ, which isn't calculated. Correlations that make electrons heavier are left out.", "These are the figures of the magnetic order that is given, and can change much with that order.", "The remaining notes are on the crystal's structure and ground state.", "Sm is calculated as trivalent, with its 4f electrons held in the core, so their moment and levels are left out. Its PAW file is pslibrary's, regenerated with an added f projector that was set by agreement with VASP."], "caution": "The crystal's structure or ground state is in some doubt; see the notes after the results.", "structure": {"cell": {"a": 3.68, "c": 26.449}, "sites": [["Sm", "3a", 0, 0, 0], ["Sm", "6c", 0, 0, 0.2225]], "relaxed_in": "r²SCAN", "starting_structure": "a measured one from the Crystallography Open Database"}, "values": {"plasma_frequency_eV": 3.5, "rms_fermi_velocity_1e5_m_per_s": 3.89, "resistivity_times_mean_free_path_1e-16_ohm_m2": 16.4, "lowest_plasma_frequency_eV": 3.47, "highest_plasma_frequency_eV": 3.55, "resistivity_times_mean_free_path_along_best_axis_1e-16_ohm_m2": 14.6, "resistivity_times_mean_free_path_along_worst_axis_1e-16_ohm_m2": 17.5}, "ground_state": {"method": "r²SCAN", "program": "our DFT code", "energy_above_hull_meV_per_atom": 0, "magnetic_order_without_4f_moments": "antiferromagnetic"}, "notes_on_the_results": {"notes": ["The plasma frequency is 3.47 eV in the ab plane and 3.55 along c, with a root mean square of 3.50. On their own k-mesh, these sums have 1.06 states per eV and atom at the Fermi level.", "The resistivity times λ is 17.5 × 10⁻¹⁶ Ω m² in the ab plane and 14.6 along c, with a harmonic mean of 16.4.", "The remaining notes are on the crystal's structure and ground state.", "DFT often gives a metal weak moments, outside its 4f shells, that the real one lacks, so this one's may not be real. In the real crystal, ordered 4f spins can induce such weak moments, and set their order."]}, "run_times": {"this_property": ["Our DFT code, r²SCAN single point with band energies, 3 runs (3 atoms, 2,700 k-points, spin-polarised): from 61 s (bands at 88 k-points) to 85 s (bands at 320 k-points) on 16 vCPUs (AMD EPYC), summing to 3.7 min.", "BoltzTraP2, band interpolation and Boltzmann transport, 2 runs (3 atoms, 6 bands): 5 s (88 irreducible k-points) and 6 s (256 irreducible k-points) on 4 vCPUs (AMD EPYC).", "Together these used 60 vCPU-minutes."]}}